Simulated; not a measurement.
{"subject": "InP with N on 6.25% of the P sites (1.2×10²¹ cm⁻³)", "series": ["Dopants on 6.25% of the P sites of InP (1.2×10²¹ cm⁻³)", "N on P in InP"], "host": {"name": "InP", "space_group": "F-43m", "conventional_vectors_ang": {"a": [5.886, 0.0, 0.0], "b": [0.0, 5.886, 0.0], "c": [0.0, 0.0, 5.886]}, "about": "Its lattice was relaxed beforehand in our DFT code, with r²SCAN+rVV10.", "conduction_edge_at": "Γ", "valence_edge_at": "Γ"}, "cell": {"about": "One neutral dopant in a periodic cell with the undoped lattice, so the dopants form an ordered array, all of them substitutional, with no pairs, clusters or compensating defects. It doesn't show whether so much can be dissolved, or how much of it would be active in a real sample. In particular, one neutral dopant can't form a negative DX centre by taking another's electron.", "formula": "In16P15N", "nearest_dopants_apart_ang": 10.2, "vectors_ang": [[-5.886, 5.886, 5.886], [5.886, -5.886, 5.886], [5.886, 5.886, -5.886]]}, "structure": {"method": "r²SCAN in VASP 6.6.1 (our patched build), on a k-mesh of 3×3×3, through Γ, with our own optimiser. PBEsol first relaxed 6 starts with no symmetry in a cell of 64 atoms: the dopant on its site, with its neighbours moved out or in, with a bond broken in either of two ways, and shaken. r²SCAN then relaxed the lowest few there, each with the symmetry that it nearly had, and the best once more with no symmetry and a bond stretched. The lowest, and up to three others that might be lower at this concentration, were then relaxed in this cell. A form with less symmetry is taken only if it's lower by about 0.03 eV. In r²SCAN, a dopant whose valence differs from the replaced atom's began with a moment, and unless one is given lost it, or was lower without it. A hybrid's own relaxation, which wasn't run, might trap a carrier that this leaves free.", "site": "P site, beside 4 In", "point_group": "-43m", "keeps_the_site's_symmetry": true, "dopant's_move_ang": 0.0, "bonds_ang": ["In 2.252", "In 2.252", "In 2.252", "In 2.252"], "the_replaced_atom's_bonds_ang": ["In 2.549", "In 2.549", "In 2.549", "In 2.549"], "atoms_near_the_dopant_ang": ["N 0.000 0.000 0.000", "In -1.300 1.300 1.300", "In -1.300 -1.300 -1.300", "In 1.300 -1.300 1.300", "In 1.300 1.300 -1.300", "P 0.002 -2.889 2.889", "P 0.002 2.889 -2.889", "P -2.889 0.002 2.889", "P 2.889 2.889 -0.002", "P 2.889 -0.002 2.889", "P -2.889 2.889 0.002", "P -0.002 2.889 2.889", "P -0.002 -2.889 -2.889", "P 2.889 0.002 -2.889", "P 2.889 -2.889 0.002", "P -2.889 -0.002 -2.889", "P -2.889 -2.889 -0.002"]}, "lattice_strain": {"method": "r²SCAN in VASP 6.6.1 (our patched build): the doped cell's stress, less the undoped cell's and corrected for the plane waves' cutoff and the forces left on its atoms, over the host's stiffness. This is the strain that would free the cell, to first order, averaged over the dopant's orientations. It includes the free carriers' own effect. The bands below are at the undoped lattice, and the gap's further change is the undoped host's under this strain, in r²SCAN.", "known_error": "Against measured lattices, for 17 dopants in Si, Ge, diamond, GaAs, GaSb and two oxides, the median error in the strain over the dopants' density was 0.25 Å³, or 9%, with every sign right, which passed our check. In those oxides, Nb's in SrTiO₃ was 1% too large, and Sn's in In₂O₃ 37% too small. It has no layered host.", "mean_linear_strain_percent": -0.97, "linear_strain_over_the_dopants'_density_ang3": -7.91, "gap's_further_change_eV": 0.17}, "bands": {"method": "Each method is a self-consistent run in VASP 6.6.1 (our patched build) on the structure above, with a Gaussian smearing of 0.08 eV and no spin–orbit coupling. Our own script unfolds its orbitals by projecting them on the host's Bloch states. A doped cell's band edge is where most of the weight of the host's edge state has gone, so the dopant's own states may lie in the gap beyond it. Where the dopant splits degenerate states, an edge or valley is the mean of those that fold onto one k-point of the cell. Changes are from the same cell with no dopant, and an edge's own shift is against the mean potential at the cores of the host's atoms beyond the dopant's neighbours. A share on an atom is that of the weight within all the atoms' spheres. Carriers count as free where over half of their orbital (or 35%, if that gives a whole number of them) lies on the host's few states nearest the edge, or nearly all on its nearest dozen, and the edge itself holds some. Two filled orbitals that share one such state evenly count as one. The plane waves reach 430 eV, with the PAW files In_d_GW, N_GW and P_GW. The array folds host states near the conduction edge onto each other, and the dopant's self-consistent potential mixes them. The scattering potential is the root-mean-square matrix element between those that first become nearly level, about 0.81 eV from the edge and 1.07 Å⁻¹ apart, times the cell's volume. Where a second band is nearly level at the same wavevector, the mean includes the element with it too, which may be zero by symmetry. In the Born approximation the rate of scattering between them goes as its square. It isn't a mobility, and says nothing of scattering between other states. It's left out where the dopant mixes them strongly with further levels.", "known_error": "For 11 isovalent dopants in tetrahedral hosts and In₂O₃, HSE06's change of gap, with the lattice free, always had the measured sign, and a median error of 0.02 eV, or 18% (15 to 34% in the meta-GGAs). It missed our check on the differences between one host's dopants. In our tests on F in ZnO and Al in Si, a cutoff of 620 eV with finer grids moved the meta-GGAs' change of gap, Fermi level and mass by at most 1%. For Al in 54 atoms of Si, a finer k-mesh moved HSE06's by 3%, 1% and under 1%. The array's shape matters. For 147 dopants in two shapes of cell, scaled to one concentration, r²SCAN's change of gap differed by a median of 0.012 eV (28% of it), and for one in ten by over 0.04 eV, or more than its own size. ", "HSE06, a screened hybrid": {"k_mesh": "2×2×2, shifted off Γ", "spin": "It was run without spin.", "outcome": "It gives no free carriers.", "undoped_gap_eV": 1.393, "gap_change_eV": -0.524, "conduction_edge": {"shift_eV": -0.579, "weight_kept_percent": 80, "on_the_dopant_percent": 5.5, "split_between": [{"shift_eV": -0.579, "weight_percent": 80}, {"shift_eV": 1.084, "weight_percent": 10}, {"shift_eV": 1.749, "weight_percent": 7}]}, "valence_edge": {"shift_eV": -0.055, "weight_kept_percent": 93, "on_the_dopant_percent": 2.8}, "gap_between_the_cell's_filled_and_empty_bands_at_the_k_points_run_eV": 0.869, "scattering_potential_for_electrons_eV_ang3": 130.0}, "r²SCAN, a meta-GGA": {"k_mesh": "6×6×6, shifted off Γ", "spin": "It was run without spin.", "outcome": "It gives no free carriers.", "gap_change_eV": -0.539, "conduction_edge": {"shift_eV": -0.592, "weight_kept_percent": 78, "on_the_dopant_percent": 5.3, "split_between": [{"shift_eV": -0.592, "weight_percent": 78}, {"shift_eV": 1.03, "weight_percent": 12}, {"shift_eV": 1.628, "weight_percent": 7}]}, "valence_edge": {"shift_eV": -0.053, "weight_kept_percent": 93, "on_the_dopant_percent": 3.0}, "gap_between_the_cell's_filled_and_empty_bands_at_the_k_points_run_eV": 0.543, "scattering_potential_for_electrons_eV_ang3": 130.0}, "TASK, a meta-GGA made for band gaps": {"k_mesh": "6×6×6, shifted off Γ", "spin": "It was run without spin.", "outcome": "It gives no free carriers.", "gap_change_eV": -0.653, "conduction_edge": {"shift_eV": -0.712, "weight_kept_percent": 74, "on_the_dopant_percent": 6.9, "split_between": [{"shift_eV": -0.712, "weight_percent": 73}, {"shift_eV": 1.031, "weight_percent": 18}]}, "valence_edge": {"shift_eV": -0.06, "weight_kept_percent": 94, "on_the_dopant_percent": 3.0}, "gap_between_the_cell's_filled_and_empty_bands_at_the_k_points_run_eV": 1.182, "scattering_potential_for_electrons_eV_ang3": 140.0}, "LAK, a meta-GGA made for gaps and bonding": {"k_mesh": "6×6×6, shifted off Γ", "spin": "It was run without spin.", "outcome": "It gives no free carriers.", "gap_change_eV": -0.625, "conduction_edge": {"shift_eV": -0.672, "weight_kept_percent": 74, "on_the_dopant_percent": 6.0, "split_between": [{"shift_eV": -0.672, "weight_percent": 74}, {"shift_eV": 0.871, "weight_percent": 15}, {"shift_eV": 1.488, "weight_percent": 9}]}, "valence_edge": {"shift_eV": -0.047, "weight_kept_percent": 94, "on_the_dopant_percent": 3.0}, "gap_between_the_cell's_filled_and_empty_bands_at_the_k_points_run_eV": 0.981, "scattering_potential_for_electrons_eV_ang3": 140.0}, "agreement": "The methods agree on the number of free carriers. At the undoped lattice the gap narrows in HSE06, r²SCAN, TASK and LAK."}, "run_times": ["PBEsol relaxation of a doped cell in VASP, 6 runs (64 atoms): 178 to 399 s each on 16 vCPUs (AMD EPYC, Intel Xeon).", "r²SCAN relaxation of a doped cell in VASP, 2 runs (64 atoms): 634 to 2,591 s each on 32 vCPUs (AMD EPYC).", "r²SCAN relaxation of a doped cell in VASP (32 atoms): 453 s on 16 vCPUs (Intel Xeon).", "r²SCAN stress of the doped cell in VASP (32 atoms): 868 s on 16 vCPUs (Intel Xeon).", "r²SCAN stress of the undoped cell in VASP (32 atoms): 1,008 s on 16 vCPUs (AMD EPYC).", "r²SCAN bands of the doped cell in VASP (32 atoms): 870 s on 16 vCPUs (Intel Xeon).", "r²SCAN bands of the undoped cell in VASP (32 atoms): 422 s on 32 vCPUs (AMD EPYC).", "TASK bands of the doped cell in VASP (32 atoms): 1,056 s on 16 vCPUs (AMD EPYC).", "TASK bands of the undoped cell in VASP (32 atoms): 654 s on 32 vCPUs (AMD EPYC).", "LAK bands of the doped cell in VASP (32 atoms): 763 s on 16 vCPUs (AMD EPYC).", "LAK bands of the undoped cell in VASP (32 atoms): 659 s on 32 vCPUs (AMD EPYC).", "HSE06 bands of the doped cell in VASP (32 atoms): 1,801 s on 32 vCPUs (AMD EPYC).", "HSE06 bands of the undoped cell in VASP (32 atoms): 1,386 s on 32 vCPUs (Intel Xeon)."]}